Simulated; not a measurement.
{"formula": "BaGa2SnS6", "space_group": "C2/c", "property": "effective masses", "method": {"name": "r²SCAN+rVV10 without spin–orbit coupling or phonons, as the bare bands' conductivity masses, averaged over each edge's carriers at 300 K", "program": "The DFT code and BoltzTraP2 26.3.1"}, "notes": ["A carrier's mass is the harmonic mean over directions.", "The distance to the next band is the least at one k-point, among the states within 0.1 eV of the edge.", "Spin–orbit coupling on its heavy atoms can change the masses markedly."], "caution": "Some of these results are doubtful; see the notes after them.", "values": {"electron_mass_mₑ": 0.32, "electron_masses_by_direction_mₑ": {"at 13° from a": 0.23, "at 13° from the normal to the ab plane": 0.38, "along b": 0.41}, "electron_density_of_states_mass_mₑ": 0.3, "effective_density_of_conduction_states_at_300_K_per_cm3": 4.2e+18, "conduction_bottom_at": "Γ", "distance_to_the_next_conduction_band_eV": 1.04, "hole_mass_mₑ": 1.4, "hole_masses_by_direction_mₑ": {"at 15° from the normal to the bc plane": 0.88, "along b": 1.9, "at 15° from c": 2.6}, "hole_density_of_states_mass_mₑ": 1.9, "effective_density_of_valence_states_at_300_K_per_cm3": 6.7e+19, "valence_top_at": "Γ", "distance_to_the_next_valence_band_eV": 0.0}, "structure": {"cell": {"a": 12.714, "b": 11.274, "c": 6.95, "beta": 107.73}, "sites": [["Ba", "4e", 0, 0.1775, 0.25], ["Ga", "8f", 0.2091, 0.0909, 0.7772], ["Sn", "4e", 0, 0.6055, 0.25], ["S", "8f", 0.1026, 0.4168, 0.1331], ["S", "8f", 0.1329, 0.0349, 0.0127], ["S", "8f", 0.1504, 0.2784, 0.6696]], "relaxed_in": "r²SCAN+rVV10", "starting_structure": "a calculated one from the Alexandria database"}, "ground_state": {"method": "r²SCAN+rVV10", "program": "dft", "energy_above_hull_meV_per_atom": 81, "magnetic_order": "none"}, "notes_on_the_results": {"notes": ["The gap of these bands, 0.76 eV, is well under HSE06's with spin–orbit coupling, 1.26, so a light band's mass is probably too light.", "The remaining notes are on the crystal's structure and ground state.", "The crystal's relaxation moved far from the starting structure.", "At its size, the gap in r²SCAN+rVV10 is typically 20 to 40% too narrow, by our tests, and can be under half the real one."], "on_the_method": {"known_error": "These bands' gap is far from HSE06's, which our tests don't cover, and a light band's mass can then be off by a factor of two or more."}}, "run_times": {"this_property": ["r²SCAN+rVV10 single point with band energies, 6 runs (20 atoms, 48 k-points): from 14 s (bands at 39 k-points) to 48 s (bands at 320 k-points) on 16 vCPUs (AMD EPYC), summing to 3.0 min.", "BoltzTraP2, band interpolation and Boltzmann transport (20 atoms, 5 bands, 690 irreducible k-points): 18 s on 4 vCPUs (AMD EPYC).", "Together these used 49 vCPU-minutes."]}}